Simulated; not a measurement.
{"formula": "TaN", "space_group": "Fm-3m", "property": "relaxed structure and ground state", "method": {"name": "AM05", "program": "VASP 6.6.1", "in_general": "The crystal is relaxed with density functional theory in VASP, a plane-wave PAW code, using AM05, a GGA functional, with spin. DFT starts from a learned potential's guess (PET-MAD or PET-OMat) where that lies near the starting structure, and from the starting structure too where the guess goes far. A few collinear magnetic orders are tried wherever a moment survives, and the relaxation keeps the starting symmetry unless such an order lowers it. All this is at 0 K, for perfectly ordered crystals, without zero-point energy, spin–orbit coupling, a Hubbard U or long-range dispersion forces. VASP gives the energies, forces and stresses, and our own optimiser moves the atoms and the cell, with the stress corrected for the finite cutoff.", "caveats": ["H₂ and N₂ may have been run in smaller boxes in this functional, which moves their energies by about 4 and 3 meV per atom."]}, "structure": {"cell": {"a": 4.369}, "sites": [["Ta", "4a", 0, 0, 0], ["N", "4b", 0.5, 0.5, 0.5]], "relaxed_in": "AM05", "starting_structure": "a calculated one from the Materials Project", "before_relaxation": {"space_group": "Fm-3m", "cell": {"a": 4.423}, "sites": [["Ta", "4a", 0, 0, 0], ["N", "4b", 0.5, 0.5, 0.5]]}}, "values": {"volume_Å3_per_atom": 10.42, "density_g_per_cm3": 15.53, "formation_energy_eV_per_atom": -0.958, "band_gap_eV": 0.0, "magnetic_order": "none"}, "notes_on_the_results": {"notes": ["Relaxed TaN: space group Fm-3m, 2 atoms in the primitive cell, 10.42 Å³ per atom, 15.53 g/cm³", "Neighbours: Ta has 6 N at 2.18 Å and 12 Ta at 3.09 Å [TaN₆ octahedron]. N has 6 Ta at 2.18 Å.", "Formation energy: −0.958 eV per atom, from bcc Ta (space group Im-3m) and N₂ molecules.", "Magnetism: no moments. No lower state came from starting with parallel spins.", "Band gap (AM05): none, so it is a metal. The density of states at the Fermi level, averaged over about 0.1 eV, is 0.36 per eV per atom."]}, "run_times": {"this_calculation": ["VASP, AM05 single point, 3 runs (2 atoms, light settings): from 8 s (12×12×12 k-mesh) to 15 s (6×6×6 k-mesh, spin-polarised) on 16 vCPUs (AMD EPYC), summing to 37 s.", "The learned potential PET-OMat, finite-difference Hessian to precondition DFT's relaxation, 2 runs (2 atoms): 6 to 7 s each on 4 vCPUs (AMD EPYC).", "VASP, AM05 relaxation, 2 runs (2 atoms, 3 steps): 31 s (13×13×13 k-mesh) and 38 s (17×17×17 k-mesh) on 16 vCPUs (AMD EPYC).", "VASP, AM05 single point with band energies (2 atoms, 13×13×13 k-mesh, bands at 177 k-points): 18 s on 16 vCPUs (AMD EPYC).", "Together these used 34 vCPU-minutes."]}}